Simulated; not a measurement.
{"formula": "MoS2", "space_group": "P6_3/mmc", "property": "point defect", "of": {"defect": "O on S's site"}, "method": {"name": "HSE06 supercell at one k-point, with the atoms held where r²SCAN+rVV10 left them after a search in PBEsol, and corrected for its size", "program": "VASP 6.6.1, with our DFT code for the band gap and the permittivities, and pydefect 0.10.1 for the correction", "known_error": "This sort of defect wasn't checked systematically, but donors' levels deeper than 0.1 eV were 0.3 eV from measured ones on average, and anion vacancies' 0.5 eV."}, "notes": ["Charges from +2 to −2 were calculated, in a supercell of 54 atoms whose images lie 9.5 Å apart. There, at one mean-value k-point, away from Γ, VASP relaxed 15 defect structures with PBEsol, and then, with r²SCAN+rVV10, the best at each charge that the defect held. A relaxation stops, often at its first step in the second functional, once it is predicted to gain under 4 meV more in the first or 8 meV in the second, and that gain is counted. One that runs out of steps may have up to 50 meV left. The size correction (after Kumagai and Oba) uses a static permittivity of 4.2 to 13.5 by axis.", "An electron that might trap itself beside it wasn't sought.", "The remaining notes are on the crystal's structure and ground state.", "A crystal with this formula and space group has been made, but this one began from another, predicted structure, and needn't have the same arrangement of atoms.", "The gap in r²SCAN+rVV10 is typically 20 to 30% too narrow, by our tests."], "caution": "Some of these results are doubtful; see the notes after them.", "structure": {"cell": {"a": 3.171, "c": 13.567}, "sites": [["Mo", "2c", "1/3", "2/3", 0.25], ["S", "4e", 0, 0, 0.1353]], "relaxed_in": "r²SCAN+rVV10", "starting_structure": "a calculated one from the Alexandria database"}, "values": {"stable_charges": null, "transition_levels": null}, "ground_state": {"method": "r²SCAN+rVV10", "program": "our DFT code", "energy_above_hull_meV_per_atom": 24, "magnetic_order": "none"}, "notes_on_the_results": {"notes": ["The perfect crystal gains by a distortion that a defect or a carrier set off in another calculation, so it is probably unstable at 0 K, and these numbers are for the undistorted form.", "VASP then ran HSE06 on three of the defect's structures and on the perfect cell, with the atoms held. Those are the states that were stable in r²SCAN or might become so, and the hybrid hasn't tested any other charge. The valence-band top is the perfect cell's highest level, moved by r²SCAN's step from its k-point to the true top, and the gap of 1.7 eV is HSE06's by our DFT code.", "Its levels in HSE06 aren't settled, since not every run finished soundly.", "Counting from the valence-band top, the study from r²SCAN+rVV10's energies, in the same gap, has no level in the gap.", "These further numbers aren't settled. By HSE06's own states, at 0 and −1, the charge is 0 throughout the gap.", "The remaining notes are on the crystal's structure and ground state.", "The crystal lies 24 meV per atom above another structure of this formula, a measured one (COD 1531960) in space group P6_3/mmc too but with its atoms arranged differently."]}, "run_times": {"this_property": ["Our DFT code, r²SCAN single point, 2 runs (6 atoms): 5 s (98 k-points) and 6 s (432 k-points) on 4 vCPUs (AMD EPYC).", "Our DFT code, r²SCAN single point with band energies, 4 runs (6 atoms): from 4 s (98 k-points, bands at 16 k-points) to 6 s (98 k-points, bands at 67 k-points) on 4 vCPUs (AMD EPYC), summing to 20 s.", "Our DFT code, HSE06 single point with band energies (6 atoms, 162 k-points, bands at 1 k-point): 23 s on 16 vCPUs (AMD EPYC).", "Our DFT code, r²SCAN DFPT Γ-point phonons, permittivity and Born charges with their ground state (6 atoms, 162 k-points, further k-points of its own for the field's response): 35 s on 4 vCPUs (AMD EPYC).", "pydefect, finite-size charge corrections, 15 runs: 2 to 3 s each on 4 vCPUs, summing to 39 s.", "Its runs, timed or not, include those on the perfect crystal, and the semilocal search for the defect's structures."]}}